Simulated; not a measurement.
{"formula": "C12H17FN2O3", "space_group": "P-1", "property": "refractive index and optical absorption", "method": {"name": "r²SCAN+rVV10 by independent particles, moved to HSE06's gap, without excitons, local fields, phonons or spin–orbit coupling", "program": "dft", "known_error": "In our tests on three crystals of molecules or rare-gas atoms the refractive index was 6 to 9% too high, partly because their relaxed cells are denser than the measured ones."}, "notes": ["Local fields, which are strong in a molecule or a molecular ion, would lower the index most along its bonds, and can halve the birefringence, though they hardly changed a carbonate's.", "The onsets rest on HSE06's gap, which is too narrow in such crystals, and leave out excitons, which lower a real edge and so take back much of that error, or reverse it. In our two tests, that gap lay 0.3 and 0.4 eV above the measured edge of absorption.", "Coordinates of k are in the reciprocal axes of the conventional cell.", "The remaining notes are on the crystal's structure and ground state.", "In a crystal of molecules, the gap in r²SCAN+rVV10 was typically 35 to 45% narrower than by G₀W₀ in our tests."], "values": {"refractive_index_at_long_wavelengths": 1.67, "electronic_permittivity": 2.77, "refractive_index_at_589_nm": 1.7, "refractive_index_at_589_nm_by_polarisation": {"at 39° from c": 1.52, "at 34° from a": 1.7, "at 36° from b": 1.86}, "birefringence_at_long_wavelengths": 0.285, "birefringence_at_589_nm": 0.333, "abbe_number": 26, "onset_of_direct_absorption_at_1_per_μm_eV": 4.06, "onset_above_band_gap_eV": 0.0, "onset_of_direct_absorption_at_10_per_μm_eV": 4.07, "direct_absorption_at_589_nm_per_μm": 0, "efficiency_of_an_ideal_solar_cell_0.5_μm_thick_by_direct_absorption_percent": 0.0}, "structure": {"cell": {"a": 5.299, "b": 9.473, "c": 12.088, "alpha": 81.04, "beta": 85.97, "gamma": 80.74}, "sites": [["C", "2i", 0.0273, 0.2887, 0.0375], ["C", "2i", 0.1307, 0.7643, 0.0436], ["C", "2i", 0.1993, 0.1662, 0.1052], ["C", "2i", 0.2533, 0.1852, 0.6143], ["C", "2i", 0.3029, 0.6429, 0.1125], ["C", "2i", 0.3379, 0.8293, 0.4912], ["C", "2i", 0.3435, 0.384, 0.4655], ["C", "2i", 0.3756, 0.2181, 0.1794], ["C", "2i", 0.3955, 0.0272, 0.3475], ["C", "2i", 0.41, 0.701, 0.5528], ["C", "2i", 0.4703, 0.699, 0.1877], ["C", "2i", 0.4595, 0.9088, 0.7537], ["H", "2i", 0.0032, 0.8255, 0.1007], ["H", "2i", 0.0199, 0.3772, 0.5684], ["H", "2i", 0.0825, 0.0927, 0.1565], ["H", "2i", 0.0998, 0.65, 0.905], ["H", "2i", 0.1444, 0.3655, 0.9906], ["H", "2i", 0.1527, 0.893, 0.5034], ["H", "2i", 0.1844, 0.5703, 0.1637], ["H", "2i", 0.2477, 0.8414, 0.9967], ["H", "2i", 0.2633, 0.2863, 0.236], ["H", "2i", 0.3173, 0.101, 0.0474], ["H", "2i", 0.2876, 0.8781, 0.7244], ["H", "2i", 0.3495, 0.7577, 0.2478], ["H", "2i", 0.3851, 0.9928, 0.8051], ["H", "2i", 0.423, 0.5773, 0.0559], ["H", "2i", 0.4113, 0.2272, 0.8617], ["H", "2i", 0.403, 0.3888, 0.7652], ["H", "2i", 0.5008, 0.2852, 0.1274], ["O", "2i", 0.0983, 0.1365, 0.682], ["O", "2i", 0.1936, 0.0866, 0.3832], ["O", "2i", 0.2703, 0.5034, 0.4124], ["N", "2i", 0.1966, 0.3191, 0.5506], ["N", "2i", 0.4987, 0.8885, 0.4076], ["F", "2i", 0.2532, 0.6439, 0.6325]], "relaxed_in": "r²SCAN+rVV10", "starting_structure": "a measured one from the Crystallography Open Database"}, "ground_state": {"method": "r²SCAN+rVV10", "program": "dft", "energy_above_hull_meV_per_atom": 176, "magnetic_order": "none"}, "notes_on_the_results": {"notes": ["Every transition is moved up by 0.89 eV, which makes the least direct gap 4.06 eV, as in HSE06. That is also its band gap.", "The transition across r²SCAN+rVV10's least direct gap, at the zone-boundary point k = (0, 0, 0.5), is allowed: its Kane energy 2|p|²/m is 1.72 eV, as a mean over polarisations.", "Some polarisation reaches 1 per μm at 4.06 eV, and at 5.31 eV all of them do, a spread of 1.25 eV. The first polarisation lies at 28° from b and the last at 49° from a, 46° apart.", "Up to 11 eV, the mean ε₂, smoothed by 0.1 eV, has 6 peaks, of which the lowest in energy and the most prominent are 1.6 at 4.3 eV, 1.3 at 4.7 eV, 1.0 at 5.8 eV and 1.5 at 6.8 eV.", "The remaining notes are on the crystal's structure and ground state.", "Its volume ends 6% smaller than in the measured structure from which it began. The calculation leaves out thermal and zero-point expansion."]}, "run_times": {"this_property": ["HSE06 single point with band energies (70 atoms, 12 k-points, bands at 4 k-points): 31 s on 32 vCPUs (Intel Xeon).", "r²SCAN+rVV10 single point with independent-particle optics (70 atoms, 30 k-points, 254 bands, k·p interpolation between the k-points): 27 s on 16 vCPUs (AMD EPYC).", "r²SCAN+rVV10 single point with independent-particle optics (70 atoms, 30 k-points, 1 k-point for the optics, 94 empty bands): 32 s on 16 vCPUs (Intel Xeon).", "Together these used 32 vCPU-minutes."]}}